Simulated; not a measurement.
{"material": "amorphous La₁O₁.₂₉N₀.₁₄ on AlGaAs₂", "family": "amorphous insulators on silicon, germanium and other cubic channels", "design": {"channel": "AlGaAs2", "host": "La", "guest": null, "share": 0.4, "nitrogen": 0.1}, "what": "one periodic stack of amorphous La₁O₁.₂₉N₀.₁₄ and AlGaAs₂(001), with two interfaces", "formula": "Al24Ga24La48As40N8O72", "method": "A stack is periodic, with two abrupt interfaces on AlGaAs₂(001), and has no native oxide, interlayer, hydrogen or fixed charge. Both of the channel's faces end in Al and Ga. The insulator has just enough extra anions to take the electrons of the faces' cut bonds. The channel is an unstrained, ordered cell of eight atoms, and not a random alloy. The insulator was melted and quenched between the faces by the learned potential PET-MAD, with every mass set to 25 u, under restraints that keep the channel whole, its back bonds free of anions, the anions apart and the film unpolarised. Then r²SCAN relaxed it for up to about eight steps at one k-point, with the channel's inner planes held, and lined up the two sides by the potentials at their atoms. The insulator's edges are medians over 6 cells of the glass alone, which PET-MAD quenched and r²SCAN relaxed. They are from PBE0 with 1/ε∞ of exact exchange, in one snapshot of PET-MAD's zero-point and 300 K vibrations. The channel's edges are HSE06's at r²SCAN's lattice, with the valence edge raised as spin–orbit coupling raises r²SCAN's. The code is our DFT code, but for the channel's lattice and spin–orbit shift and the glass's ε∞, which are VASP's.", "check_against_measurements": {"summary": "This method failed its check, against internal photoemission from one group on 12 channels and photoemission from seven groups on silicon. Between channels, a change in the insulator's conduction edge over the channel's valence edge was 0.68 eV off (root mean square), where 0.5 was allowed and predicting no change gives 0.70. A change of insulator was 0.69 eV off for electrons, against 0.64, and 0.87 for holes, against 0.92. Without silica, both were about twice as far off as predicting no change. Against internal photoemission, the conduction edges of insulators other than silica lay 0.5 eV too low on silicon, on average, and 0.5 eV too high on germanium. Barriers for holes were 0.7 eV too high on average, and Al₂O₃'s and HfO₂'s on silicon 0.9 to 2.3 eV too high. Nine of the alloy channels weren't compared, SiGe among them. The channel's gap, which the barrier for electrons subtracts, is unchecked, as are the density, the permittivity and the bonds.", "properties": {}}, "caveats": ["The potential feels no long-range field, and it sets where the ions near the interface end up, and so the interface's dipole. Melting eight pairs again in r²SCAN moved their mean barriers by up to 0.7 eV, and the standard errors leave that out.", "A stack has a gap if r²SCAN gives it over 0.3 eV at its one k-point. The others are averaged in, and the mean is unsound if they are the majority.", "By our own rule, a cell is partly crystallised if its cations' strongest Bragg peak is over half a perfect crystal's. Glassy ones have 0.15 to 0.4 of it, and some lie between.", "The hybrid's gaps of these glasses can miss those of real films by about 2 eV either way. Silica's is 9.9 eV against a measured 8.9 (Afanas'ev and Stesmans, 2000)."], "this_stack": {"electron_barrier_ev": 1.156, "hole_barrier_ev": 1.026, "r2scan_gap_at_one_k_point_ev": 1.523}, "mean_of_all_stacks": {"electron_barrier_ev": 1.019, "hole_barrier_ev": 1.164, "percent_with_a_gap": 100.0}, "partly_crystallised": false, "strongest_bragg_peak_of_the_cations": 0.285, "mean_atom_of_the_channel_faces": {"bonds_to_insulator_anions": 1.875, "bonds_to_insulator_cations": 0.0, "bonds_along_the_face": 0.0, "share_with_under_four_bonds": 0.125}, "largest_force_left_ev_angstrom": 0.06, "quench_ps": 13.8, "structure_from_learned_potential": {"lattice_angstrom": [[11.347, 0.0, 0.0], [0.0, 11.347, 0.0], [0.0, 0.0, 34.401]], "sites_fractional": [["Al", 0.9766, 0.959, 0.4189], ["Ga", 0.2587, 0.2671, 0.4012], ["Al", 0.9966, 0.5072, 0.4163], ["Ga", 0.2188, 0.7117, 0.4191], ["Al", 0.5431, 0.0423, 0.423], ["Ga", 0.7328, 0.2125, 0.3955], ["Al", 0.5461, 0.5568, 0.4159], ["Ga", 0.7682, 0.773, 0.4087], ["As", 0.115, 0.3824, 0.3687], ["As", 0.3858, 0.1222, 0.3739], ["As", 0.1268, 0.8681, 0.3747], ["As", 0.3771, 0.625, 0.3754], ["As", 0.6281, 0.386, 0.3727], ["As", 0.895, 0.1107, 0.3699], ["As", 0.6196, 0.8898, 0.3738], ["As", 0.8799, 0.6272, 0.3706], ["Al", 0.0009, 0.2494, 0.3282], ["Ga", 0.251, 0.9984, 0.331], ["Al", 0.0028, 0.7501, 0.33], ["Ga", 0.2541, 0.5032, 0.33], ["Al", 0.5024, 0.2552, 0.3302], ["Ga", 0.7492, 0.9977, 0.3296], ["Al", 0.5002, 0.7554, 0.3323], ["Ga", 0.755, 0.5048, 0.3296], ["As", 0.1246, 0.125, 0.2886], ["As", 0.3754, 0.375, 0.2886], ["As", 0.1246, 0.625, 0.2886], ["As", 0.3754, 0.875, 0.2886], ["As", 0.6246, 0.125, 0.2886], ["As", 0.8754, 0.375, 0.2886], ["As", 0.6246, 0.625, 0.2886], ["As", 0.8754, 0.875, 0.2886], ["Al", 0.0, 0.0, 0.2474], ["Ga", 0.25, 0.25, 0.2474], ["Al", 0.0, 0.5, 0.2474], ["Ga", 0.25, 0.75, 0.2474], ["Al", 0.5, 0.0, 0.2474], ["Ga", 0.75, 0.25, 0.2474], ["Al", 0.5, 0.5, 0.2474], ["Ga", 0.75, 0.75, 0.2474], ["As", 0.1246, 0.375, 0.2062], ["As", 0.3754, 0.125, 0.2062], ["As", 0.1246, 0.875, 0.2062], ["As", 0.3754, 0.625, 0.2062], ["As", 0.6246, 0.375, 0.2062], ["As", 0.8754, 0.125, 0.2062], ["As", 0.6246, 0.875, 0.2062], ["As", 0.8754, 0.625, 0.2062], ["Al", 0.0, 0.25, 0.1649], ["Ga", 0.25, 0.0, 0.1649], ["Al", 0.0, 0.75, 0.1649], ["Ga", 0.25, 0.5, 0.1649], ["Al", 0.5, 0.25, 0.1649], ["Ga", 0.75, 0.0, 0.1649], ["Al", 0.5, 0.75, 0.1649], ["Ga", 0.75, 0.5, 0.1649], ["As", 0.1246, 0.125, 0.1237], ["As", 0.3754, 0.375, 0.1237], ["As", 0.1246, 0.625, 0.1237], ["As", 0.3754, 0.875, 0.1237], ["As", 0.6246, 0.125, 0.1237], ["As", 0.8754, 0.375, 0.1237], ["As", 0.6246, 0.625, 0.1237], ["As", 0.8754, 0.875, 0.1237], ["Al", 0.001, 0.9977, 0.0819], ["Ga", 0.2525, 0.2493, 0.0821], ["Al", 0.0063, 0.4966, 0.0814], ["Ga", 0.2529, 0.747, 0.0826], ["Al", 0.5038, 0.9945, 0.0827], ["Ga", 0.7522, 0.2486, 0.0815], ["Al", 0.4984, 0.5019, 0.081], ["Ga", 0.7487, 0.7521, 0.0816], ["As", 0.1395, 0.3753, 0.0374], ["As", 0.3808, 0.1213, 0.0421], ["As", 0.1294, 0.8717, 0.0406], ["As", 0.3771, 0.6293, 0.0369], ["As", 0.6258, 0.3808, 0.0383], ["As", 0.8786, 0.1205, 0.0389], ["As", 0.617, 0.8682, 0.0377], ["As", 0.8883, 0.6359, 0.0423], ["Al", 0.9903, 0.2692, 0.0001], ["Ga", 0.2741, 0.9787, 0.0025], ["Al", 0.0327, 0.7302, 0.9972], ["Ga", 0.2383, 0.5274, 0.9936], ["Al", 0.521, 0.223, 0.0007], ["Ga", 0.7239, 0.0155, 0.0006], ["Al", 0.4725, 0.7695, 0.9908], ["Ga", 0.785, 0.4955, 0.0039], ["La", 0.0471, 0.2564, 0.4755], ["O", 0.2819, 0.9742, 0.5237], ["La", 0.2972, 0.5439, 0.8808], ["O", 0.1085, 0.4312, 0.5107], ["La", 0.6481, 0.3301, 0.4765], ["O", 0.5799, 0.9344, 0.8791], ["O", 0.2748, 0.9546, 0.8347], ["O", 0.8209, 0.473, 0.8064], ["O", 0.7785, 0.3418, 0.6782], ["O", 0.468, 0.5068, 0.8384], ["O", 0.3638, 0.1135, 0.9011], ["O", 0.6814, 0.4699, 0.5271], ["La", 0.9331, 0.9651, 0.7459], ["O", 0.3134, 0.4797, 0.9472], ["O", 0.5498, 0.7373, 0.5471], ["La", 0.4035, 0.5008, 0.773], ["La", 0.4135, 0.6655, 0.6704], ["La", 0.5426, 0.4774, 0.9492], ["O", 0.2486, 0.2992, 0.4522], ["La", 0.5717, 0.1414, 0.9098], ["O", 0.1118, 0.5932, 0.4344], ["O", 0.3271, 0.7444, 0.8758], ["O", 0.8312, 0.7776, 0.7393], ["O", 0.1946, 0.4986, 0.7759], ["O", 0.9847, 0.6355, 0.6637], ["La", 0.6918, 0.8056, 0.9184], ["O", 0.3913, 0.4772, 0.7042], ["La", 0.7491, 0.1209, 0.6756], ["O", 0.4874, 0.9743, 0.5881], ["O", 0.8882, 0.3776, 0.9896], ["O", 0.6265, 0.3521, 0.9035], ["N", 0.0354, 0.2653, 0.797], ["La", 0.6023, 0.8426, 0.7373], ["La", 0.807, 0.043, 0.4893], ["O", 0.5173, 0.2764, 0.5195], ["O", 0.6535, 0.0077, 0.529], ["La", 0.9582, 0.6077, 0.9182], ["N", 0.9365, 0.1538, 0.7086], ["O", 0.2744, 0.0883, 0.7029], ["O", 0.0543, 0.0376, 0.4553], ["La", 0.0023, 0.7692, 0.5002], ["O", 0.629, 0.134, 0.9797], ["O", 0.7782, 0.1931, 0.8055], ["O", 0.5403, 0.6956, 0.9522], ["La", 0.9688, 0.4202, 0.6578], ["O", 0.8246, 0.7124, 0.8776], ["N", 0.4805, 0.9914, 0.7763], ["La", 0.2637, 0.9564, 0.4576], ["O", 0.9693, 0.7921, 0.9558], ["O", 0.3756, 0.8781, 0.9739], ["O", 0.6494, 0.8135, 0.8038], ["La", 0.4487, 0.8194, 0.8268], ["O", 0.9777, 0.4332, 0.5884], ["La", 0.8273, 0.7634, 0.6738], ["O", 0.9284, 0.934, 0.5309], ["O", 0.4984, 0.4721, 0.6334], ["La", 0.3297, 0.754, 0.5486], ["O", 0.9276, 0.4208, 0.4503], ["La", 0.651, 0.651, 0.4987], ["La", 0.0832, 0.6405, 0.7375], ["La", 0.0963, 0.103, 0.6681], ["O", 0.243, 0.3272, 0.8764], ["O", 0.1127, 0.6153, 0.9756], ["O", 0.1981, 0.9808, 0.6212], ["O", 0.1041, 0.1951, 0.5381], ["La", 0.8485, 0.3113, 0.7545], ["La", 0.6673, 0.0252, 0.8194], ["La", 0.5018, 0.1799, 0.7458], ["O", 0.9148, 0.9535, 0.8146], ["O", 0.0703, 0.9753, 0.8871], ["O", 0.4459, 0.8725, 0.6887], ["O", 0.8519, 0.6514, 0.5148], ["La", 0.1095, 0.003, 0.5592], ["O", 0.5211, 0.1796, 0.6754], ["La", 0.4015, 0.0162, 0.647], ["La", 0.8948, 0.4533, 0.5294], ["La", 0.2502, 0.2533, 0.9378], ["O", 0.0028, 0.4445, 0.7263], ["O", 0.7474, 0.5294, 0.952], ["O", 0.3379, 0.5354, 0.5398], ["La", 0.1282, 0.776, 0.6371], ["O", 0.0205, 0.2151, 0.9532], ["O", 0.3423, 0.2759, 0.7748], ["La", 0.4968, 0.4338, 0.5675], ["O", 0.7735, 0.9559, 0.9531], ["La", 0.9487, 0.1357, 0.8444], ["O", 0.1954, 0.0383, 0.9594], ["O", 0.8398, 0.2468, 0.4997], ["La", 0.1555, 0.3063, 0.746], ["N", 0.2559, 0.7554, 0.471], ["O", 0.1136, 0.8585, 0.7654], ["O", 0.2273, 0.7316, 0.6956], ["La", 0.825, 0.3166, 0.9262], ["O", 0.6345, 0.6682, 0.6883], ["O", 0.9367, 0.4195, 0.8868], ["La", 0.6207, 0.4572, 0.6932], ["O", 0.4176, 0.7267, 0.7651], ["O", 0.7947, 0.1437, 0.8897], ["La", 0.0291, 0.4629, 0.8268], ["La", 0.8043, 0.6818, 0.8082], ["O", 0.1243, 0.7881, 0.5589], ["O", 0.3195, 0.7232, 0.6151], ["La", 0.1677, 0.3539, 0.5742], ["La", 0.6622, 0.8844, 0.5796], ["O", 0.4584, 0.0049, 0.463], ["La", 0.3599, 0.3251, 0.6577], ["N", 0.5998, 0.3734, 0.7576], ["N", 0.659, 0.1432, 0.4371], ["O", 0.5366, 0.186, 0.84], ["La", 0.2843, 0.9252, 0.9078], ["O", 0.5079, 0.5022, 0.4615], ["O", 0.6545, 0.6611, 0.4287], ["O", 0.9938, 0.8982, 0.6774], ["O", 0.4548, 0.2802, 0.9591], ["O", 0.3663, 0.2894, 0.5904], ["La", 0.9829, 0.0001, 0.9462], ["La", 0.2747, 0.5025, 0.4781], ["La", 0.328, 0.168, 0.8349], ["La", 0.641, 0.3699, 0.8295], ["O", 0.0022, 0.6643, 0.7998], ["O", 0.7386, 0.9346, 0.6398], ["N", 0.1482, 0.3056, 0.6475], ["La", 0.4627, 0.0877, 0.5308], ["La", 0.0896, 0.8317, 0.8331], ["O", 0.1058, 0.6135, 0.8728], ["La", 0.3002, 0.9044, 0.742], ["O", 0.7122, 0.0221, 0.7316], ["N", 0.8673, 0.8631, 0.4423]]}, "structure_after_r2scan": {"lattice_angstrom": [[11.347, 0.0, 0.0], [0.0, 11.347, 0.0], [0.0, 0.0, 34.401]], "sites_fractional": [["Al", 0.9678, 0.9572, 0.4194], ["Ga", 0.2559, 0.2671, 0.4013], ["Al", 0.9942, 0.5034, 0.4152], ["Ga", 0.212, 0.7099, 0.4192], ["Al", 0.5327, 0.0436, 0.4231], ["Ga", 0.73, 0.213, 0.3967], ["Al", 0.5392, 0.5551, 0.415], ["Ga", 0.7611, 0.7702, 0.4095], ["As", 0.1134, 0.3812, 0.3677], ["As", 0.3827, 0.1232, 0.3733], ["As", 0.121, 0.8669, 0.3753], ["As", 0.3724, 0.6272, 0.3749], ["As", 0.6263, 0.3858, 0.3725], ["As", 0.8904, 0.1104, 0.3702], ["As", 0.6151, 0.8895, 0.3744], ["As", 0.8757, 0.6271, 0.3711], ["Al", 0.999, 0.2471, 0.3282], ["Ga", 0.2478, 0.9964, 0.3315], ["Al", 0.0002, 0.7481, 0.3303], ["Ga", 0.2539, 0.5028, 0.3298], ["Al", 0.5016, 0.2548, 0.3302], ["Ga", 0.7459, 0.996, 0.33], ["Al", 0.4989, 0.7549, 0.3323], ["Ga", 0.7541, 0.5038, 0.3295], ["As", 0.1246, 0.125, 0.2886], ["As", 0.3754, 0.375, 0.2886], ["As", 0.1246, 0.625, 0.2886], ["As", 0.3754, 0.875, 0.2886], ["As", 0.6246, 0.125, 0.2886], ["As", 0.8754, 0.375, 0.2886], ["As", 0.6246, 0.625, 0.2886], ["As", 0.8754, 0.875, 0.2886], ["Al", 0.0, 0.0, 0.2474], ["Ga", 0.25, 0.25, 0.2474], ["Al", 0.0, 0.5, 0.2474], ["Ga", 0.25, 0.75, 0.2474], ["Al", 0.5, 0.0, 0.2474], ["Ga", 0.75, 0.25, 0.2474], ["Al", 0.5, 0.5, 0.2474], ["Ga", 0.75, 0.75, 0.2474], ["As", 0.1246, 0.375, 0.2062], ["As", 0.3754, 0.125, 0.2062], ["As", 0.1246, 0.875, 0.2062], ["As", 0.3754, 0.625, 0.2062], ["As", 0.6246, 0.375, 0.2062], ["As", 0.8754, 0.125, 0.2062], ["As", 0.6246, 0.875, 0.2062], ["As", 0.8754, 0.625, 0.2062], ["Al", 0.0, 0.25, 0.1649], ["Ga", 0.25, 0.0, 0.1649], ["Al", 0.0, 0.75, 0.1649], ["Ga", 0.25, 0.5, 0.1649], ["Al", 0.5, 0.25, 0.1649], ["Ga", 0.75, 0.0, 0.1649], ["Al", 0.5, 0.75, 0.1649], ["Ga", 0.75, 0.5, 0.1649], ["As", 0.1246, 0.125, 0.1237], ["As", 0.3754, 0.375, 0.1237], ["As", 0.1246, 0.625, 0.1237], ["As", 0.3754, 0.875, 0.1237], ["As", 0.6246, 0.125, 0.1237], ["As", 0.8754, 0.375, 0.1237], ["As", 0.6246, 0.625, 0.1237], ["As", 0.8754, 0.875, 0.1237], ["Al", 0.9999, 0.9983, 0.0821], ["Ga", 0.2514, 0.2499, 0.0823], ["Al", 0.0031, 0.4999, 0.0811], ["Ga", 0.253, 0.7463, 0.0832], ["Al", 0.5007, 0.9972, 0.0827], ["Ga", 0.7519, 0.2482, 0.0811], ["Al", 0.4973, 0.5017, 0.0811], ["Ga", 0.7479, 0.7524, 0.0817], ["As", 0.1354, 0.3766, 0.0395], ["As", 0.3759, 0.1221, 0.0421], ["As", 0.1293, 0.8711, 0.0433], ["As", 0.3729, 0.6264, 0.0386], ["As", 0.623, 0.3791, 0.0393], ["As", 0.8752, 0.117, 0.0392], ["As", 0.6121, 0.8665, 0.0402], ["As", 0.886, 0.6391, 0.0414], ["Al", 0.9874, 0.2698, 0.0027], ["Ga", 0.268, 0.9769, 0.0027], ["Al", 0.0358, 0.7369, 0.9977], ["Ga", 0.2338, 0.5242, 0.9949], ["Al", 0.5195, 0.222, 0.0014], ["Ga", 0.7186, 0.0089, 0.0015], ["Al", 0.4693, 0.7665, 0.9937], ["Ga", 0.7804, 0.4951, 0.0047], ["La", 0.0396, 0.2539, 0.474], ["O", 0.263, 0.9736, 0.5234], ["La", 0.2858, 0.5406, 0.8833], ["O", 0.0986, 0.427, 0.5107], ["La", 0.6255, 0.3258, 0.4765], ["O", 0.5818, 0.9421, 0.8788], ["O", 0.2599, 0.911, 0.8375], ["O", 0.7993, 0.4688, 0.8098], ["O", 0.7532, 0.3313, 0.6764], ["O", 0.4468, 0.5213, 0.8371], ["O", 0.357, 0.094, 0.9026], ["O", 0.6646, 0.4634, 0.528], ["La", 0.9053, 0.9543, 0.7439], ["O", 0.3062, 0.4731, 0.9492], ["O", 0.5423, 0.7397, 0.5468], ["La", 0.3776, 0.4914, 0.7723], ["La", 0.3883, 0.656, 0.6705], ["La", 0.5412, 0.4745, 0.9472], ["O", 0.2418, 0.2955, 0.4522], ["La", 0.5626, 0.1376, 0.9104], ["O", 0.109, 0.5886, 0.4338], ["O", 0.3628, 0.7287, 0.8894], ["O", 0.8039, 0.7674, 0.7362], ["O", 0.1698, 0.4945, 0.7743], ["O", 0.9596, 0.6265, 0.6624], ["La", 0.6742, 0.8044, 0.9172], ["O", 0.3685, 0.4611, 0.7046], ["La", 0.7191, 0.1139, 0.6762], ["O", 0.4622, 0.9666, 0.5855], ["O", 0.8784, 0.371, 0.9932], ["O", 0.6291, 0.3465, 0.9025], ["N", 0.0121, 0.2687, 0.7969], ["La", 0.5795, 0.8289, 0.7359], ["La", 0.7921, 0.0454, 0.4895], ["O", 0.4848, 0.2846, 0.5173], ["O", 0.6368, 0.0347, 0.5308], ["La", 0.958, 0.6262, 0.9174], ["N", 0.9138, 0.1451, 0.7098], ["O", 0.2572, 0.0877, 0.7031], ["O", 0.0423, 0.0353, 0.4566], ["La", 0.9853, 0.7653, 0.5005], ["O", 0.6243, 0.1281, 0.9816], ["O", 0.7551, 0.1948, 0.8106], ["O", 0.5443, 0.6899, 0.9578], ["La", 0.944, 0.4104, 0.6564], ["O", 0.8171, 0.7157, 0.877], ["N", 0.4487, 0.9909, 0.7793], ["La", 0.2535, 0.9537, 0.4575], ["O", 0.9839, 0.8044, 0.9559], ["O", 0.371, 0.8734, 0.9767], ["O", 0.6243, 0.8027, 0.8028], ["La", 0.4312, 0.79, 0.8285], ["O", 0.9577, 0.4228, 0.5873], ["La", 0.8006, 0.7546, 0.6704], ["O", 0.9002, 0.9271, 0.5329], ["O", 0.4733, 0.469, 0.6335], ["La", 0.3202, 0.7622, 0.5495], ["O", 0.9252, 0.4155, 0.4487], ["La", 0.6374, 0.6447, 0.4988], ["La", 0.0519, 0.6342, 0.7345], ["La", 0.0748, 0.0981, 0.6694], ["O", 0.2467, 0.3147, 0.8776], ["O", 0.111, 0.6167, 0.9776], ["O", 0.17, 0.978, 0.6214], ["O", 0.0808, 0.1911, 0.5379], ["La", 0.826, 0.303, 0.7546], ["La", 0.6392, 0.0193, 0.815], ["La", 0.4659, 0.1685, 0.7431], ["O", 0.8825, 0.9463, 0.8125], ["O", 0.0583, 0.9823, 0.8833], ["O", 0.4224, 0.8636, 0.6903], ["O", 0.8386, 0.6423, 0.513], ["La", 0.0869, 0.9987, 0.5583], ["O", 0.4998, 0.1652, 0.6728], ["La", 0.3778, 0.9979, 0.6453], ["La", 0.8784, 0.4433, 0.5276], ["La", 0.2455, 0.2436, 0.9383], ["O", 0.9734, 0.4381, 0.7255], ["O", 0.745, 0.5245, 0.9526], ["O", 0.3275, 0.543, 0.5407], ["La", 0.1048, 0.7709, 0.6358], ["O", 0.0266, 0.2233, 0.9563], ["O", 0.3169, 0.2682, 0.7778], ["La", 0.4786, 0.4329, 0.5677], ["O", 0.7623, 0.9413, 0.9551], ["La", 0.931, 0.1277, 0.8417], ["O", 0.1852, 0.0315, 0.9604], ["O", 0.8254, 0.2472, 0.4983], ["La", 0.1333, 0.3025, 0.7459], ["N", 0.2468, 0.7537, 0.4713], ["O", 0.0879, 0.8616, 0.7643], ["O", 0.1999, 0.7199, 0.6946], ["La", 0.8338, 0.3264, 0.9265], ["O", 0.605, 0.6588, 0.6898], ["O", 0.9546, 0.4363, 0.8907], ["La", 0.5965, 0.4463, 0.693], ["O", 0.3948, 0.7165, 0.7642], ["O", 0.8326, 0.1384, 0.9011], ["La", 0.0115, 0.4637, 0.8259], ["La", 0.7828, 0.6775, 0.8084], ["O", 0.1073, 0.7859, 0.5584], ["O", 0.305, 0.7386, 0.6164], ["La", 0.1484, 0.3478, 0.5738], ["La", 0.6465, 0.8936, 0.5771], ["O", 0.4477, 0.0084, 0.4633], ["La", 0.3383, 0.3118, 0.6565], ["N", 0.5786, 0.3599, 0.7568], ["N", 0.6505, 0.1417, 0.4368], ["O", 0.5181, 0.1819, 0.8426], ["La", 0.2678, 0.9065, 0.9095], ["O", 0.4972, 0.5008, 0.4602], ["O", 0.6469, 0.6585, 0.4287], ["O", 0.9653, 0.887, 0.6746], ["O", 0.4547, 0.2768, 0.9593], ["O", 0.3478, 0.2811, 0.5895], ["La", 0.9664, 0.0141, 0.9419], ["La", 0.2657, 0.5019, 0.4792], ["La", 0.3174, 0.1501, 0.8364], ["La", 0.6193, 0.3647, 0.8284], ["O", 0.9784, 0.6584, 0.7982], ["O", 0.7046, 0.9276, 0.6409], ["N", 0.127, 0.2989, 0.6476], ["La", 0.4384, 0.0947, 0.5316], ["La", 0.0614, 0.8297, 0.832], ["O", 0.1076, 0.6432, 0.8716], ["La", 0.2787, 0.893, 0.7437], ["O", 0.6813, 0.0196, 0.7341], ["N", 0.8595, 0.8611, 0.4428]]}, "definitions": "The barrier for holes is the channel's valence edge less the insulator's, and that for electrons is the insulator's conduction edge less the channel's. By our own rule, the glass's valence edge passes over one filled level for every 20 anions, which in oxides usually puts it 0.2 to 0.7 eV under the highest, and with nitrogen can put it further. Its conduction edge passes over up to as many empty levels that are spread over fewer than ten atoms.", "run_times": ["r²SCAN and HSE06 on the channel's crystal in our DFT code (8 atoms): 41 s on 16 vCPUs (AMD EPYC).", "melt, quench and vibrations of the glass with PET-MAD, 6 runs (90 atoms): 1,530 to 3,086 s each on 4 vCPUs (AMD EPYC).", "r²SCAN relaxation of the glass in our DFT code, 6 runs (90 atoms): 169 to 448 s each on 16 vCPUs (AMD EPYC, Intel Xeon).", "levels of the glass in our DFT code, once with HSE06 and twice with dielectric-dependent PBE0, 6 runs (90 atoms): 265 to 980 s each on 16 vCPUs (AMD EPYC, Intel Xeon).", "melt and quench of the insulator on the channel with PET-MAD, 10 runs (216 atoms): 424 to 1,223 s each on 16 vCPUs (AMD EPYC, Intel Xeon).", "r²SCAN relaxation of the stack in our DFT code, 10 runs (216 atoms): 259 to 570 s each on 16 vCPUs (AMD EPYC, Intel Xeon)."]}